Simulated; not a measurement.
{"formula": "YInTe2", "space_group": "P2/m", "property": "Bader charges", "method": {"name": "r²SCAN+rVV10, with Bader's analysis of the density", "program": "our DFT code", "known_error": "In our tests on over 100 crystals, our DFT code's and VASP's mean charges of an element differed by 0.01 e in the median, and by about 0.3 e at most, in perchlorates, where our DFT code's match a calculation with all the electrons."}, "notes": ["A Bader charge is not an oxidation state: in a salt it's usually smaller, and in an alloy it also counts how the atoms share the space.", "Our own script averages the atoms' charges, and gives any maximum of the density on a bond between two like atoms of a non-metal or metalloid to those atoms.", "The values leave out spin–orbit coupling.", "The remaining notes are on the crystal's structure and ground state.", "Without spin–orbit coupling, a narrow gap in r²SCAN+rVV10 of a compound of Sb, Te, Hg or Tl can be too wide as well as too narrow.", "With spin–orbit coupling a gap in r²SCAN+rVV10 is usually too narrow, so it needn't be nearer the real one than the gap without."], "values": {"mean_charges_e": {"Y": 1.84, "In": 0.54, "Te": -1.19}, "mean_basin_volumes_Å3": {"Y": 16.5, "In": 30.8, "Te": 44.9}}, "structure": {"cell": {"a": 7.596, "b": 4.357, "c": 8.617, "beta": 105.24}, "sites": [["Y", "1a", 0, 0, 0], ["Y", "1e", 0.5, 0.5, 0], ["In", "2m", 0.2173, 0, 0.5352], ["Te", "2m", 0.3959, 0, 0.2127], ["Te", "2n", 0.1027, 0.5, 0.7862]], "relaxed_in": "r²SCAN+rVV10", "starting_structure": "a calculated one from the Alexandria database"}, "ground_state": {"method": "r²SCAN+rVV10", "program": "our DFT code", "energy_above_hull_meV_per_atom": 51, "magnetic_order": "none"}, "notes_on_the_results": {"notes": ["The remaining notes are on the crystal's structure and ground state.", "Another structure of this formula, one built by analogy with a form of TlYTe₂, in space group R-3m, lies 32 meV per atom below the crystal."]}, "run_times": {"this_property": ["Our DFT code, r²SCAN+rVV10 single point with Bader charges (8 atoms, 140 k-points): 26 s on 4 vCPUs (AMD EPYC)."]}}